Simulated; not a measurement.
{"formula": "Y4Fe2In5", "space_group": "P2/m", "property": "relaxed structure and formation energy", "method": {"name": "r²SCAN", "program": "dft", "known_error": "On magnetic metals in our tests, it missed measured formation enthalpies by 0.08 eV per atom and volumes by 2% on average. Its competing phases and elements may have used any of our builds. Put on one zero, their energies agreed within 0.13 meV per atom in nine of ten, but about one magnetic run in fifty ended in another state."}, "notes": ["A learned potential took the relaxation's first steps, and DFT finished it. No distortion of lower symmetry was looked for, except any that an order of spins or orbitals brings, so the crystal may be unstable against one.", "The hull is built from a list of measured and predicted phases of these elements, in the same method. Most of those were relaxed by a learned potential and then loosely by DFT, which in a few left the potential's cell as it was.", "In our tests the cohesive energies of 22 transition metals missed by 0.4 eV per atom on average, and a compound carries its elements' errors in proportion.", "The states at the Fermi level are averaged over about 0.1 eV.", "A label such as Y1 counts that element's sites, in the structure's order.", "The formation energy is relative to hcp Y (ferromagnetic in r²SCAN, unlike the real metal; the moments lower that metal by about 40 meV per Y atom), ferromagnetic bcc Fe and tetragonal In.", "Our list of phases has no other structure of this formula, so none was compared.", "r²SCAN puts the magnetic metals Cr, Fe and Co too low in energy beside many of their compounds, so one that has been made can seem unstable, most of all where that element is among its competing phases. In our tests, the formation energies of CoSb, Co₂P, Zr₂Co, HfCo₂, FeGe, FeSi and Cr₃Si lay about 0.1 to 0.2 eV per atom above measured ones, but those of Pt's alloys with Cr or Fe (CrPt₃, FePt, FePt₃ and Fe₃Pt) lay about as far below.", "r²SCAN can give a metal moments that are too large, or that the real one lacks, and can choose the wrong order."], "caution": "Some of these results are doubtful; see the notes after them.", "values": {"formation_energy_eV_per_atom": -0.351, "energy_above_hull_meV_per_atom": 157, "cohesive_energy_eV_per_atom": 3.79, "band_gap_eV": 0.0, "states_at_fermi_level_per_eV_per_atom": 0.67, "unenhanced_sommerfeld_coefficient_mJ_per_K2_per_mol_of_atoms": 1.59, "density_g_per_cm3": 6.54, "volume_Å3_per_atom": 24.05, "magnetic_order": "antiferromagnetic", "kind_of_order_is_decided_in_this_method": false, "net_moment_μB_per_formula_unit": 0.0, "dimensions_of_bonding": 3, "is_polar": false, "nearest_neighbours_Å": {"Fe–Fe": 2.34, "Y–Fe": 2.91, "Fe–In": 2.92, "In–In": 3.0}, "neighbours": {"Y1": "4 Fe at 2.91 Å, 6 In (2 at 3.24, 2 at 3.28 and 2 at 3.37 Å) and 2 Y at 3.65 Å", "Y2": "2 Fe at 2.96 Å, 8 In at 3.19 to 3.41 Å and 2 Y at 3.65 Å", "Fe": "1 Fe at 2.34 Å, 6 Y (4 at 2.91 and 2 at 2.96 Å) and 2 In at 2.92 and 2.93 Å", "In1": "6 In (2 at 3.00, 2 at 3.01 and 2 at 3.65 Å) and 4 Y at 3.32 Å", "In2": "1 Fe at 2.92 Å, 5 In (2 at 3.01 to 3.18 and 3 at 3.65 to 3.72 Å) and 6 Y (2 at 3.24, 2 at 3.28 and 2 at 3.37 Å)", "In3": "1 Fe at 2.93 Å, 4 In (1 at 3.00, 1 at 3.18 and 2 at 3.65 Å) and 6 Y (2 at 3.19, 2 at 3.28 and 2 at 3.41 Å)"}, "lowest_mixture_of_other_formulas": [{"formula": "YIn", "space_group": "Cmcm", "share_of_atoms": 0.455, "formation_energy_eV_per_atom": -0.621, "structure_is_by_analogy": true}, {"formula": "Y3In5", "space_group": "Pnma", "share_of_atoms": 0.364, "formation_energy_eV_per_atom": -0.621, "structure_is_from": "the Materials Project"}, {"formula": "Fe", "share_of_atoms": 0.182}], "energy_above_that_mixture_meV_per_atom": 157}, "structure": {"cell": {"a": 7.615, "b": 3.651, "c": 9.555, "beta": 95.25}, "sites": [["Y", "2m", 0.2636, 0, 0.5599], ["Y", "2m", 0.3308, 0, 0.1469], ["Fe", "2n", 0.4417, 0.5, 0.3824], ["In", "1b", 0, 0.5, 0], ["In", "2n", 0.0603, 0.5, 0.3155], ["In", "2n", 0.3248, 0.5, 0.8452]], "relaxed_in": "r²SCAN", "before_relaxation": {"source": "a calculated one from the Alexandria database", "space_group": "P2/m", "cell": {"a": 7.655, "b": 3.683, "c": 9.454, "beta": 95.55}, "sites": [["Y", "2m", 0.2726, 0, 0.5653], ["Y", "2m", 0.3242, 0, 0.155], ["Fe", "2n", 0.4377, 0.5, 0.3839], ["In", "1b", 0, 0.5, 0], ["In", "2n", 0.0569, 0.5, 0.3253], ["In", "2n", 0.3342, 0.5, 0.8527]]}}, "notes_on_the_results": {"notes": ["The YIn in the mixture lies 17 meV per atom below a measured form, which is in space group Pm-3m (COD 1539397).", "The magnetic order is undecided, since the lowest states are too close to rank with confidence."]}, "run_times": {"relaxation_and_ground_state": ["The learned potential PET-OMat, first guess at the structure, which DFT may not use (11 atoms): 9 s on 4 vCPUs (AMD EPYC).", "r²SCAN single point, 2 runs (11 atoms): 13 s (48 k-points, spin-polarised) and 13 s (160 k-points, light settings) on 4 vCPUs (AMD EPYC).", "r²SCAN single point, 26 runs (spin-polarised): from 8 s (11 atoms, 168 k-points, light settings) to 84 s (44 atoms, 50 k-points, light settings) on 16 vCPUs, summing to 11 min.", "r²SCAN relaxation, 2 runs (spin-polarised): 33 s (22 atoms, 72 k-points, 4 steps) and 60 s (11 atoms, 160 k-points, 7 steps) on 16 vCPUs.", "r²SCAN single point with band energies (22 atoms, 198 k-points, bands at 146 k-points, spin-polarised): 1.7 min on 16 vCPUs (AMD EPYC).", "Together these used 3.8 vCPU-hours."]}}